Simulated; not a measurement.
{"formula": "Cs4NaNp3O12", "space_group": "Immm", "property": "refractive index and optical absorption", "method": {"name": "r²SCAN by independent particles, moved to HSE06's gap, without excitons, local fields, phonons or spin–orbit coupling", "program": "dft", "known_error": "We have no test on magnets, and in our tests on 54 other crystals with direct gaps over 1.2 eV, it missed the refractive index measured below the gap by 3% on average."}, "notes": ["Spin–orbit coupling, which is left out, splits a partly filled f shell, and may change the gap and this spectrum markedly.", "The onsets share the error of HSE06's gap. We have no test on such magnets, and in our tests on four magnetic dioxides of actinides HSE06 missed the measured gap by 0.3 eV on average.", "Coordinates of k are in the reciprocal axes of the conventional cell.", "The remaining notes are on the crystal's structure and ground state.", "A partly filled 5f shell has several states in r²SCAN, and a calculation can end in one that is up to 0.1 eV per atom above the lowest, with another gap and another ranking of the magnetic orders. An order of the 5f electrons can distort a crystal far more here than it really does: in our tests it strained a cubic one by 3.5%.", "The ground state's moments on neptunium are the spins alone, without the orbital moments that spin–orbit coupling brings. The real moments on neptunium, and their order, may be quite different, or they may vanish.", "r²SCAN puts the filled 5f levels of neptunium too high and the empty ones too low, so the real gap may be much wider than r²SCAN's, as it was by 1.5 to 2 eV in our tests of three dioxides.", "The ground state's two gaps alone don't show whether spin–orbit coupling has inverted the bands.", "With spin–orbit coupling a gap in r²SCAN is usually too narrow, unless the bands are inverted, so it needn't be nearer the real one than the gap without.", "r²SCAN can choose the wrong magnetic order, or give one to a crystal that really has none."], "caution": "Some of these results are doubtful; see the notes after them.", "structure": {"cell": {"a": 8.819, "b": 8.861, "c": 8.952}, "sites": [["Cs", "8k", 0.25, 0.25, 0.25], ["Na", "2a", 0, 0, 0], ["Np", "2b", 0, 0.5, 0.5], ["Np", "2c", 0.5, 0.5, 0], ["Np", "2d", 0.5, 0, 0.5], ["O", "4e", 0.2881, 0, 0], ["O", "4f", 0.2577, 0.5, 0], ["O", "4g", 0, 0.2896, 0], ["O", "4h", 0, 0.2662, 0.5], ["O", "4i", 0, 0, 0.2919], ["O", "4j", 0.5, 0, 0.2755]], "relaxed_in": "r²SCAN", "starting_structure": "a calculated one from the Alexandria database"}, "values": {"refractive_index_at_long_wavelengths": 1.96, "electronic_permittivity": 3.85, "refractive_index_at_589_nm": 2.01, "refractive_index_at_589_nm_by_polarisation": {"along a": 2.03, "along b": 2.01, "along c": 1.99}, "birefringence_at_long_wavelengths": 0.028, "birefringence_at_589_nm": 0.035, "abbe_number": 27, "onset_of_direct_absorption_at_1_per_μm_eV": 4.16, "onset_above_band_gap_eV": 1.38, "onset_of_direct_absorption_at_10_per_μm_eV": 4.52, "direct_absorption_at_589_nm_per_μm": 0, "efficiency_of_an_ideal_solar_cell_0.5_μm_thick_by_direct_absorption_percent": 0.3}, "ground_state": {"method": "r²SCAN", "program": "dft", "energy_above_hull_meV_per_atom": 11, "magnetic_order": "ferrimagnetic"}, "notes_on_the_results": {"notes": ["Every transition is moved up by 2.38 eV, which makes the least direct gap 2.85 eV, as in HSE06. The band gap in HSE06 is 2.78 eV, and without a phonon or the flip of a spin nothing is absorbed between the two.", "The transition across r²SCAN's least direct gap, at the zone-boundary point k = (0, 0, 1), is forbidden or nearly so: its Kane energy 2|p|²/m is under 0.01 eV. The first transition at that point whose mean Kane energy is 1 eV or more lies 1.81 eV higher.", "Direct absorption that is under 1 per μm, but can still matter in a thick piece, begins at the least direct gap of 2.85 eV.", "Some polarisation reaches 1 per μm at 3.71 eV, but from 3.95 to 4.14 eV none does, and only at 4.22 eV do they all. By axis, it is first reached at 4.15 eV along a, 3.71 eV along b and 3.71 eV along c. In between, the strongest absorption falls back to 0.12 per μm, at 4.02 eV.", "Up to 10 eV, the mean ε₂, smoothed by 0.1 eV, has peaks of 3.0 at 4.8 eV, 2.3 at 6.1 eV, 2.7 at 7.1 eV and 3.6 at 8.5 eV.", "Sunlight (AM1.5G) offers 3.2 mA/cm² above the band gap of 2.78 eV, of which a film 500 nm thick on a mirror, with no reflection at its front, absorbs 0.2 by direct transitions. With only the radiative loss of a perfect absorber with that gap, a film's efficiency would be 0.3%. That is as uncertain as the absorption near the edge.", "The shift exceeds the gap that it corrects, so the strength of the absorption near the edge is uncertain. Where that absorption is strong, the index is uncertain too, even at long wavelengths. In a magnet one shift for all transitions is crude, and those within an ion's own shell, which colour many such crystals, are missing. With Np, spin–orbit coupling could lower the edge by anything from almost nothing to about 1.2 eV, and no value from this spectrum is corrected for that. If p, d or f levels of Np form a band edge, spin–orbit coupling mixes them, which can brighten a weak or forbidden transition, though not one that parity forbids, and can shrink the spread between polarisations. r²SCAN misplaces the f levels of Np, so the transitions from or to them are unreliable.", "A weaker band lies below the main absorption, and the onset at 1 per μm may be either's.", "The remaining notes are on the crystal's structure and ground state.", "The crystal's relaxation began in space group Im-3m with 20 atoms in the primitive cell, and didn't keep that symmetry.", "Its opposed Np moments are equal, as in an antiferromagnet, and it counts as ferrimagnetic only because no symmetry relates their sites."]}, "run_times": {"this_property": ["HSE06 single point with band energies, 2 runs (20 atoms, 3×3×3 k-mesh, bands at 5 k-points, spin-polarised): 5.0 to 5.3 min each on 16 vCPUs (Intel Xeon).", "PBEsol+U single point, 2 runs (20 atoms, 2×2×2 k-mesh, spin-polarised): 24 to 35 s each on 4 vCPUs (Intel Xeon).", "PBEsol+U search for the lowest filling of the orbitals (20 atoms, 2×2×2 k-mesh, spin-polarised, light settings): 1.9 min on 4 vCPUs (Intel Xeon).", "r²SCAN single point with independent-particle optics, 2 runs (20 atoms, 108 k-points, spin-polarised): 73 s (1 k-point for the optics, 60 empty bands) and 12 min (106 empty bands, k·p interpolation between the k-points) on 16 vCPUs (Intel Xeon).", "Together these used 6.4 vCPU-hours."]}}